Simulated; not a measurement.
{"formula": "Ca3Fe2Si3O12", "space_group": "Ia-3d", "property": "relaxed structure and ground state", "method": {"name": "LAK", "program": "VASP 6.6.1", "in_general": "The crystal is relaxed with density functional theory in VASP, a plane-wave PAW code, using LAK, a meta-GGA functional, with spin. DFT starts from a learned potential's guess (PET-MAD or PET-OMat) where that lies near the starting structure, and from the starting structure too where the guess goes far. A few collinear magnetic orders are tried wherever a moment survives, and the relaxation keeps the starting symmetry unless such an order lowers it. All this is at 0 K, for perfectly ordered crystals, without zero-point energy, spin–orbit coupling, a Hubbard U or long-range dispersion forces. VASP gives the energies, forces and stresses, and our own optimiser moves the atoms and the cell, with the stress corrected for the finite cutoff."}, "structure": {"cell": {"a": 12.119}, "sites": [["Ca", "24c", 0.125, 0, 0.25], ["Fe", "16a", 0, 0, 0], ["Si", "24d", 0.375, 0, 0.25], ["O", "96h", 0.0398, 0.0487, 0.6561]], "relaxed_in": "LAK", "starting_structure": "a measured one from the Crystallography Open Database", "before_relaxation": {"space_group": "Ia-3d", "cell": {"a": 12.064}, "sites": [["Ca", "24c", 0.125, 0, 0.25], ["Fe", "16a", 0, 0, 0], ["Si", "24d", 0.375, 0, 0.25], ["O", "96h", 0.0393, 0.0486, 0.6554]]}}, "values": {"volume_Å3_per_atom": 11.12, "density_g_per_cm3": 3.79, "formation_energy_eV_per_atom": -2.927, "band_gap_eV": 2.37, "least_direct_gap_eV": 2.37, "magnetic_order": "antiferromagnetic", "net_spin_moment_μB_per_formula_unit": 0.0, "largest_atomic_spin_moment_μB": 4.05}, "measured": ["Measured at an unlisted temperature: a = 12.064 Å (Pilati et al., Acta Crystallographica B, 1996; COD 2101484). The relaxed volume is 1.4% larger. In the measured cell, the relaxed fractional coordinates put every atom within 0.01 Å of its measured place."], "notes_on_the_results": {"notes": ["Relaxed Ca₃Fe₂Si₃O₁₂: space group Ia-3d, 80 atoms in the primitive cell, 11.12 Å³ per atom, 3.79 g/cm³", "Neighbours: Ca has 8 O (4 at 2.37 and 4 at 2.52 Å). Fe has 6 O at 2.04 Å [FeO₆ octahedron]. Si has 4 O at 1.65 Å [SiO₄ tetrahedron, angles 102 to 113°]. O has 1 Si at 1.65 Å, 1 Fe at 2.04 Å (Si–O–Fe 133°) and 2 Ca at 2.37 and 2.52 Å. The shortest Ca–Si distance is 3.03 Å, Ca–Fe 3.39 Å, Fe–Si 3.39 Å, Ca–Ca 3.71 Å and Si–Si 3.71 Å.", "Formation energy: −2.927 eV per atom, from fcc Ca (space group Fm-3m), ferromagnetic bcc Fe (space group Im-3m), Si (space group Fd-3m) and O₂ molecules.", "Magnetism: antiferromagnetic, with no net moment. Spins are opposed in half of the Fe–Fe pairs at 5.25 Å and in 2/3 at 6.06 Å. The moments within atomic spheres, whose radii are about 0.4 of each atom's shortest bond and so grow with it, are Fe ±4.05, O ±0.09 μB. A doubled cell would be over our limit of 80 atoms, so spins that are one cell apart were parallel in every start.", "This is the lowest state found from five collinear starts. On the structure relaxed from parallel spins, rougher runs with fewer k-points give the states these energies in meV per Fe, by the share of Fe–Fe pairs that are opposed: this order (half at 5.25 Å), −7.4; all at 5.25 Å, −6.1; parallel, 0; no moments, +2370. With the full k-points, and relaxed only where that promised a gain, this state lies 7.5 meV per Fe below parallel spins. Relaxing this order promised next to no gain, so its structure is the one to which the parallel start relaxed. In the list, the state at +2370 is a metal.", "Band gap (LAK): 2.37 eV, direct, at Γ."]}, "run_times": {"this_calculation": ["The learned potential PET-OMat, first guess at the structure, which DFT may not use (80 atoms): 8 s on 4 vCPUs (Intel Xeon).", "VASP, LAK single point, 8 runs (80 atoms, spin-polarised): from 18 min (2×2×2 k-mesh, light settings) to 83 min (3×3×3 k-mesh) on 16 vCPUs, summing to 5.5 h.", "VASP, LAK single point (80 atoms, 2×2×2 k-mesh, light settings): 32 min on 4 vCPUs (AMD EPYC).", "The learned potential PET-OMat, finite-difference Hessian to precondition DFT's relaxation (80 atoms): 13 s on 4 vCPUs (AMD EPYC).", "VASP, LAK relaxation (80 atoms, 2×2×2 k-mesh, spin-polarised, 3 steps): 1.8 h on 16 vCPUs (AMD EPYC).", "VASP, LAK single point with band energies (80 atoms, 3×3×3 k-mesh, bands at 46 k-points, spin-polarised): 5.5 h on 32 vCPUs (AMD EPYC).", "Together these used 293 vCPU-hours."]}}